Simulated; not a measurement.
{"formula": "LaMnAuGe2", "space_group": "I-4m2", "property": "magnetic ground state among collinear orders", "method": {"name": "r²SCAN", "program": "dft", "known_error": "On metals of V to Ni other than oxides and halides in our tests, it told rightly whether a magnet has a net moment or is an antiferromagnet in 82 of 96, made strong magnets' net moments 14% too large on average, and gave moments to 13 of 22 that have no magnetic order. Its competing phases and elements may have used any of our builds. Put on one zero, their energies agreed within 0.13 meV per atom in nine of ten, but about one magnetic run in fifty ended in another state."}, "notes": ["The moments are spins alone, and a site's is that within a sphere whose radius is about 0.4 of its atom's shortest bond.", "The values with spin–orbit coupling rest on a further run, with no atom moved and the spins started along c. All the others leave it out.", "Moments that are too large can reverse the polarisation's sign, as they do in iron.", "In our tests r²SCAN made most magnetic metals' net moments too large, a few by over half. A weak moment can be several times too large, and even a large one may not be real."], "caution": "Some of these results are doubtful; see the notes after them.", "values": {"magnetic_order": "ferromagnetic", "kind_of_order_is_decided_in_this_method": true, "net_moment_μB_per_formula_unit": 4.13, "magnetisation_T": 0.47, "site_moments_μB": {"La": 0.04, "Mn": 3.92, "Au": 0.04, "Ge": -0.05}, "spin_polarisation_at_fermi_level_percent": -37, "with_spin_orbit": {"sizes_of_spin_moments_μB": {"Mn": 3.92}, "net_spin_moment_μB_per_formula_unit": 4.15}, "without_it_on_the_same_k_points": {"sizes_of_spin_moments_μB": {"Mn": 3.92}, "net_spin_moment_μB_per_formula_unit": 4.15}, "list_of_orders": [{"order": "parallel spins", "energy_meV_per_magnetic_atom": 0}, {"order": "spins opposed in 1/4 of the Mn–Mn pairs at 4.32 Å and 1/4 at 6.23 Å", "energy_meV_per_magnetic_atom": 38}, {"order": "spins opposed in all of the Mn–Mn pairs at 4.32 Å and half at 6.23 Å", "energy_meV_per_magnetic_atom": 46}, {"order": "spins opposed in half of the Mn–Mn pairs at 4.32 Å and half at 6.23 Å", "energy_meV_per_magnetic_atom": 58}]}, "structure": {"cell": {"a": 4.323, "c": 10.867}, "sites": [["La", "2a", 0, 0, 0], ["Mn", "2c", 0, 0.5, 0.25], ["Au", "2d", 0, 0.5, 0.75], ["Ge", "4e", 0, 0, 0.384]], "relaxed_in": "r²SCAN", "starting_structure": "a calculated one from the Open Quantum Materials Database"}, "ground_state": {"method": "r²SCAN", "program": "dft", "energy_above_hull_meV_per_atom": 0}, "notes_on_the_results": {"notes": ["By their coarse meshes of k-points, the list's energies can be several meV off.", "The polarisation is averaged over about 0.1 eV, and is negative since it favours the minority spin.", "This is the lowest state found from five collinear starts. The list's distances and energies, per Mn, are from rougher runs with fewer k-points, on the structure relaxed from parallel spins. With the two compared states relaxed and with the full k-points, the best other state of short period (spins opposed in all of the pairs at 4.32 Å and half at 6.23 Å) lies 50 meV per Mn higher. An order that turns over less often, as with two layers up and two down, or unevenly, as with one spin in four, lies closer to parallel spins, at +38 meV per Mn in the rougher runs, but isn't counted as the best other state. The list leaves out further states, from +62 up."]}}